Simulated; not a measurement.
{"formula": "Ba2RhPt", "space_group": "R3m", "property": "relaxed structure and formation energy", "method": {"name": "r²SCAN+rVV10", "program": "our DFT code", "known_error": "On layered crystals in our tests, it missed measured formation enthalpies by 0.08 eV per atom and volumes by 1.9% on average. Its competing phases and elements may have used one too. Put on one zero, their energies agreed within 0.13 meV per atom in nine of ten, but about one magnetic run in fifty ended in another state."}, "notes": ["A learned potential took the relaxation's first steps, and DFT finished it. No distortion of lower symmetry was looked for, except any that an order of spins or orbitals brings, so the crystal may be unstable against one.", "The values with spin–orbit coupling rest on a further run, with no atom moved and the spins started along c. All the others leave it out. In our tests on six compounds, our DFT code and VASP differed by 0.01 eV per atom on average in the coupling's effect on the formation energy.", "The hull is built from a list of measured and predicted phases of these elements, in the same method. Most of those were relaxed by a learned potential and then loosely by DFT, which in a few left the potential's cell as it was.", "In our tests the cohesive energies of 22 transition metals missed by 0.4 eV per atom on average, and a compound carries its elements' errors in proportion.", "The states at the Fermi level are averaged over about 0.1 eV.", "A label such as Ba1 counts that element's sites, in the structure's order.", "The formation energy is relative to bcc Ba, fcc Rh and fcc Pt.", "Our list of phases has no other structure of this formula, so none was compared.", "r²SCAN+rVV10 can give a metal moments that are too large, or that the real one lacks, and can choose the wrong order."], "caution": "Some of these results are doubtful; see the notes after them.", "structure": {"cell": {"a": 4.457, "c": 25.316}, "sites": [["Ba", "3a", 0, 0, 0], ["Ba", "3a", 0, 0, 0.1595], ["Rh", "3a", 0, 0, 0.413], ["Pt", "3a", 0, 0, 0.7465]], "relaxed_in": "r²SCAN+rVV10", "before_relaxation": {"source": "a calculated one from the Alexandria database", "space_group": "Cm", "cell": {"a": 7.84, "b": 4.524, "c": 8.902, "beta": 106.49}, "sites": [["Ba", "2a", 0, 0, 0], ["Ba", "2a", 0.154, 0, 0.4775], ["Rh", "2a", 0.4102, 0, 0.2385], ["Pt", "2a", 0.7437, 0, 0.2389]]}}, "values": {"formation_energy_eV_per_atom": -0.507, "energy_above_hull_meV_per_atom": 22, "cohesive_energy_eV_per_atom": 4.61, "band_gap_eV": 0.0, "states_at_fermi_level_per_eV_per_atom": 0.3, "unenhanced_sommerfeld_coefficient_mJ_per_K2_per_mol_of_atoms": 0.7, "density_g_per_cm3": 6.55, "volume_Å3_per_atom": 36.29, "magnetic_order": "ferromagnetic", "kind_of_order_is_decided_in_this_method": false, "net_moment_μB_per_formula_unit": 0.62, "formation_energy_with_spin_orbit_eV_per_atom": -0.491, "band_gap_with_spin_orbit_eV": 0.0, "states_at_fermi_level_with_spin_orbit_per_eV_per_atom": 0.31, "dimensions_of_bonding": 2, "is_polar": true, "nearest_neighbours_Å": {"Rh–Pt": 2.57, "Ba–Pt": 3.27, "Ba–Rh": 3.27}, "neighbours": {"Ba1": "3 Rh at 3.27 Å and 3 Pt at 3.27 Å", "Ba2": "3 Pt at 3.27 Å and 3 Rh at 3.27 Å", "Rh": "3 Pt at 2.57 Å and 6 Ba at 3.27 Å", "Pt": "3 Rh at 2.57 Å and 6 Ba at 3.27 Å"}, "lowest_mixture_of_other_formulas": [{"formula": "Ba3Pt2", "space_group": "R-3", "share_of_atoms": 0.417, "formation_energy_eV_per_atom": -0.743, "structure_is_by_analogy": true}, {"formula": "Ba2Rh3", "space_group": "Cmce", "share_of_atoms": 0.417, "formation_energy_eV_per_atom": -0.186, "structure_is_from": "OQMD"}, {"formula": "BaPt", "space_group": "P6_3/mmc", "share_of_atoms": 0.167, "formation_energy_eV_per_atom": -0.852, "structure_is_from": "the Materials Project"}], "energy_above_that_mixture_meV_per_atom": 22}, "notes_on_the_results": {"notes": ["The crystal's relaxation began in space group Cm with 4 atoms in the primitive cell, and ended within 0.03 Å of the higher symmetry of space group R3m.", "The strongest bonds, judged by their lengths, form layers, and the shortest contact between those is Ba–Ba at 5.10 Å.", "The relaxed crystal is itself among the listed phases, one from Alexandria.", "The magnetic order is undecided, since no order with opposed spins was tried.", "Its electrons could fill whole bands, but these overlap the next by at least 1.41 eV."]}, "run_times": {"relaxation_and_ground_state": ["The learned potential PET-MAD, first guess at the structure, which DFT may not use (4 atoms): 9 s on 4 vCPUs (Intel Xeon).", "Our DFT code, r²SCAN+rVV10 single point, 4 runs (4 atoms): from 15 s (240 k-points, light settings) to 38 s (240 k-points, spin-polarised, light settings) on 4 vCPUs (AMD EPYC), summing to 98 s.", "Our DFT code, r²SCAN+rVV10 relaxation, 4 runs (4 atoms): from 19 s (288 k-points, 7 steps) to 2.8 min (1,575 k-points, spin-polarised, 7 steps) on 16 vCPUs (AMD EPYC), summing to 4.8 min.", "Our DFT code, r²SCAN+rVV10 single point with band energies (4 atoms, 1,575 k-points, bands at 458 k-points, spin-polarised): 63 s on 16 vCPUs (AMD EPYC).", "Our DFT code, r²SCAN+rVV10 single point with density of states (4 atoms, 1,014 k-points, spin-polarised): 62 s on 16 vCPUs (AMD EPYC).", "Our DFT code, r²SCAN+rVV10+SOC single point with density of states (4 atoms, 1,014 k-points): 5.5 min on 16 vCPUs (AMD EPYC).", "Together these used 3.4 vCPU-hours."]}}